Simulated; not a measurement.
{"formula": "FeGaIrO6", "space_group": "P-31c", "property": "refractive index and optical absorption", "method": {"name": "r²SCAN+U by independent particles, moved to HSE06's gap, without excitons, local fields, phonons or spin–orbit coupling", "program": "dft", "known_error": "We have no test on magnets, and in our tests on 54 other crystals with direct gaps over 1.2 eV, it missed the refractive index measured below the gap by 3% on average."}, "notes": ["Spin–orbit coupling, which is left out, may change the gap and this spectrum.", "The onsets share the error of HSE06's gap. In our tests on 44 magnetic insulators of 3d metals, HSE06 missed the measured gap, mostly an edge of absorption, by 0.7 eV on average, and was usually too wide.", "The remaining notes are on the crystal's structure and ground state.", "A non-collinear magnetic order, of which none was calculated, may be lower.", "The ground state's band edges weren't searched for again with spin–orbit coupling, so its gap with that may be too wide. The ground state's two gaps alone don't show whether spin–orbit coupling has inverted the bands.", "With spin–orbit coupling a gap in r²SCAN+U is usually too narrow, unless the bands are inverted, so it needn't be nearer the real one than the gap without.", "The magnetic orders were compared without spin–orbit coupling, which is strong on Ir, and can change which is lowest.", "r²SCAN+U can choose the wrong magnetic order, or give one to a crystal that really has none."], "caution": "Some of these results are doubtful; see the notes after them.", "values": {"refractive_index_at_long_wavelengths": 3.24, "electronic_permittivity": 10.5, "refractive_index_at_589_nm": 3.55, "refractive_index_at_589_nm_by_polarisation": {"across c": 3.7, "along c": 3.28}, "birefringence_at_long_wavelengths": 0.342, "birefringence_at_589_nm": 0.555, "abbe_number": null, "onset_of_direct_absorption_at_1_per_μm_eV": 1.25, "onset_above_band_gap_eV": 0.01, "onset_of_direct_absorption_at_10_per_μm_eV": 1.58, "direct_absorption_at_589_nm_per_μm": 43, "efficiency_of_an_ideal_solar_cell_0.5_μm_thick_by_direct_absorption_percent": 32.5}, "structure": {"cell": {"a": 4.989, "c": 8.651}, "sites": [["Fe", "2b", 0, 0, 0], ["Ga", "2c", "1/3", "2/3", 0.25], ["Ir", "2d", "2/3", "1/3", 0.25], ["O", "12i", 0.0059, 0.3459, 0.6292]], "relaxed_in": "r²SCAN+U (U = 2.5 eV on Fe)", "starting_structure": "a calculated one from the Alexandria database"}, "ground_state": {"method": "r²SCAN+U", "program": "dft", "energy_above_hull_meV_per_atom": 88, "magnetic_order": "antiferromagnetic"}, "notes_on_the_results": {"notes": ["Every transition is moved up by 0.96 eV, which makes the least direct gap 1.24 eV, as in HSE06. That is also its band gap.", "The transition across r²SCAN+U's least direct gap is weak: its Kane energy 2|p|²/m is 0.20 eV, as a mean over polarisations (0.30 across c and 0.00 along c). No transition at that point up to 3.0 eV higher has a mean Kane energy of 1 eV.", "Some polarisation reaches 1 per μm at 1.24 eV, and at 1.43 eV all of them do, a spread of 0.19 eV. By axis, it is first reached at 1.24 eV across c and 1.38 eV along c.", "Up to 8 eV, the mean ε₂, smoothed, has peaks of 14 at 2.1 eV and 5.4 at 7.4 eV.", "Light of 589 nm lies above the direct gap, so the index there is the real part of a complex one, which we haven't tested and which can change fast with the wavelength. The mean index doesn't rise from 656 nm to 486, where it is 4.09 and 2.72, so it has no Abbe number.", "Sunlight (AM1.5G) offers 38.2 mA/cm² above the band gap of 1.24 eV, of which a film 500 nm thick on a mirror, with no reflection at its front, absorbs 37.5. With only the radiative loss of a perfect absorber with that gap, a film's efficiency would be 32.5%. That is as uncertain as the absorption near the edge.", "The shift exceeds the gap that it corrects, so the strength of the absorption near the edge is uncertain. Where that absorption is strong, the index is uncertain too, even at long wavelengths. In a magnet one shift for all transitions is crude, and those within an ion's own shell, which colour many such crystals, are missing. Its magnetic order, with its orbitals, has less symmetry than the given structure, and so adds to any difference between polarisations. Domains, or warmth, would average that part out. If p, d or f levels of Ir form a band edge, spin–orbit coupling mixes them, which can brighten a weak or forbidden transition, though not one that parity forbids, and can shrink the spread between polarisations.", "The order of its spins splits polarisations that the given structure makes alike, so the spread of the onsets is unsure, and the birefringence may owe something to that order.", "HSE06 can hold up moments and open a false gap in a compound of a 4d or 5d metal that is really a metal, as many ruthenates and molybdates are.", "The remaining notes are on the crystal's structure and ground state.", "In its magnetic order, a distortion strains the crystal by up to 0.3% and shifts atoms by up to 0.02 Å, which is averaged out in the structure that is given.", "The crystal has moments on Ir, which has no U, and in our tests on such compounds so narrow a gap in r²SCAN+U was typically a seventh of HSE06's."]}, "run_times": {"this_property": ["HSE06 single point with band energies (36 atoms, 24 k-points, bands at 5 k-points, spin-polarised): 1.8 min on 16 vCPUs (AMD EPYC).", "r²SCAN+U single point with independent-particle optics, 2 runs (36 atoms, 108 k-points, spin-polarised): 55 s (1 k-point for the optics, 81 empty bands) and 69 min (130 empty bands) on 16 vCPUs (AMD EPYC).", "Together these used 19 vCPU-hours."]}}